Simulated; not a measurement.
{"formula": "Y2Au2GeSi", "space_group": "P-6m2", "property": "electric field gradients and quadrupole couplings", "method": {"name": "r²SCAN", "program": "dft", "known_error": "These runs use's own PAW data, which differ from the ground state's."}, "notes": ["The gradients are for atoms at rest. Vzz is the tensor's principal value of largest size. A coupling is the size of eQVzz/h, for the isotope's tabulated quadrupole moment Q (Stone, IAEA, INDC(NDS)-0833, 2021). A site's number counts its element's sites in the structure's order.", "Spin–orbit coupling is left out, which can move the gradients at and beside Au. In our tests it moved some heavy elements' by next to nothing, and Bi's in Bi₂Se₃ by over half."], "caution": "Some of these results are doubtful; see the notes after them.", "structure": {"cell": {"a": 4.31, "c": 7.833}, "sites": [["Y", "2g", 0, 0, 0.2484], ["Au", "1c", "1/3", "2/3", 0], ["Au", "1f", "2/3", "1/3", 0.5], ["Ge", "1d", "1/3", "2/3", 0.5], ["Si", "1e", "2/3", "1/3", 0]], "relaxed_in": "r²SCAN", "starting_structure": "a calculated one from the Open Quantum Materials Database"}, "values": {"sites": {"Y": {"Vzz_1e21_V_per_m2": 0.0}, "Au1": {"Vzz_1e21_V_per_m2": 35.7, "asymmetry": 0.0, "Vzz_axis": "along c", "isotope": "197Au", "quadrupole_coupling_size_MHz": 472, "highest_NQR_line_MHz": 236}, "Au2": {"Vzz_1e21_V_per_m2": 34.4, "asymmetry": 0.0, "Vzz_axis": "along c", "isotope": "197Au", "quadrupole_coupling_size_MHz": 454, "highest_NQR_line_MHz": 227}, "Ge": {"Vzz_1e21_V_per_m2": -2.32, "asymmetry": 0.0, "isotope": "73Ge", "quadrupole_coupling_size_MHz": 11.0, "highest_NQR_line_MHz": 1.84}, "Si": {"Vzz_1e21_V_per_m2": -1.23, "asymmetry": 0.0}}}, "ground_state": {"method": "r²SCAN", "program": "dft", "energy_above_hull_meV_per_atom": 18, "magnetic_order": "none"}, "notes_on_the_results": {"notes": ["By Löwdin's projections in the DFT code, Au1's d orbitals hold 9.54 electrons, and dxy + dx²−y² − (dxz + dyz)/2 − dz² is −0.09, with z along the axis of Vzz; Au2's d orbitals hold 9.55 electrons, and dxy + dx²−y² − (dxz + dyz)/2 − dz² is −0.08, with z along the axis of Vzz. These counts move charge from anions to cations, so they compare only between sites with like neighbours, and to about 0.03 electron. A positive imbalance makes Vzz more positive, but uneven p orbitals, which aren't counted, often outweigh it.", "At Y, Vzz is under 0.005 in size, and is counted as zero.", "The gradient at Au1 and Au2 is less sure than the known error says. Those of linear gold(I) were 11 to 38% too small, and those of square-planar gold(III) up to 1.9 mm/s off, most of all where the measured one is near zero.", "At Ge and Si, a coarser mesh of k-points may change the gradient by up to a quarter, or by 0.04 × 10²¹ V/m² where it is small."]}, "run_times": {"this_property": ["r²SCAN single point with electric field gradients (6 atoms, 3,971 k-points): 53 s on 4 vCPUs (Intel Xeon).", "r²SCAN single point with electric field gradients on a coarser k-mesh as a check (6 atoms, 1,800 k-points): 56 s on 4 vCPUs (Intel Xeon).", "r²SCAN single point (6 atoms, 1,008 k-points): 21 s on 4 vCPUs (Intel Xeon).", "Together these used 8.7 vCPU-minutes."]}}